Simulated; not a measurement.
{"formula": "Dy4PdGa12", "space_group": "Im-3m", "property": "electric field gradients and quadrupole couplings", "method": {"name": "r²SCAN", "program": "our DFT code", "known_error": "In our tests on 74 crystals, 83 quadrupole couplings of various elements lay typically 10% from the measured ones, and within 25% four times in five, though small ones can be far off."}, "notes": ["In our tests on five metals of lanthanides with 4f in the core, each relaxed in both codes, our DFT code's and VASP's gradients at atoms other than the lanthanide and Pt differed by up to a quarter, and small ones and their asymmetries by more.", "The remaining notes are on the crystal's structure and ground state.", "Dy is calculated as trivalent, with its 4f electrons held in the core, so their moment and levels are left out. Its PAW file is pslibrary's, regenerated with an added f projector that was set by agreement with VASP."], "caution": "Some of these results are doubtful; see the notes after them.", "structure": {"cell": {"a": 8.553}, "sites": [["Dy", "8c", 0.25, 0.25, 0.25], ["Pd", "2a", 0, 0, 0], ["Ga", "12d", 0.25, 0, 0.5], ["Ga", "12e", 0.2974, 0, 0]], "relaxed_in": "r²SCAN", "starting_structure": "a calculated one from the Materials Project"}, "values": {"sites": null}, "ground_state": {"method": "r²SCAN", "program": "our DFT code", "energy_above_hull_meV_per_atom": 0, "magnetic_order_without_4f_moments": "none"}, "notes_on_the_results": {"notes": ["The gradients are for atoms at rest. Vzz is the tensor's principal value of largest size, in 10²¹ V/m², and η its asymmetry. C_Q is the size of eQVzz/h, for ⁶⁹Ga, which has spin 3/2 and Q = +171 mb (Stone, IAEA, INDC(NDS)-0833, 2021). A site's number counts its element's sites in the structure's order. None is given as a value, since a gradient at Ga didn't settle.", "At Ga1, Vzz = +6.07 along ⟨100⟩ and η = 0, so ⁶⁹Ga has C_Q = 25.1 MHz and its NQR line at 12.5 MHz.", "The gradient at Ga2 didn't settle, since its Vzz of about +0.36 changes by 0.25 on a coarser mesh of k-points.", "By Löwdin's projections, Ga1's p orbital along the axis of Vzz holds 0.59 electrons, and the two across it 0.74 each on average. These counts move charge from anions to cations, so they compare only between sites with like neighbours, and to about 0.03 electron. In our tests an imbalance of under 0.2 electron followed the gradient poorly.", "Vzz at other sites: Dy +8.19, Pd 0 by symmetry. Vzz at Dy is unsure, since the 4f electrons are frozen as a round shell, which leaves out their own gradient.", "At another element's site that isn't called unsure, a coarser mesh of k-points may change the gradient by up to a quarter, or by 0.04 × 10²¹ V/m² where it is small."]}, "run_times": {"this_property": ["Our DFT code, r²SCAN single point with electric field gradients (17 atoms, 9×9×9 k-mesh): 13 s on 16 vCPUs (AMD EPYC).", "Our DFT code, r²SCAN single point with electric field gradients (17 atoms, 7×7×7 k-mesh): 31 s on 4 vCPUs (Intel Xeon).", "Our DFT code, r²SCAN single point (17 atoms, 7×7×7 k-mesh): 27 s on 4 vCPUs (AMD EPYC).", "Together these used 7.3 vCPU-minutes."]}}